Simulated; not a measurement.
{"formula": "Ba2CaBiO6", "space_group": "Fm-3m", "property": "orbital make-up of the electronic states", "method": {"name": "r²SCAN, with Löwdin's projections of the states", "program": "our DFT code", "known_error": "In our tests on 61 crystals, our DFT code and VASP agreed within 0.05 eV on a centre and 1 point on a share nine times in ten, but another choice of orbitals often changes a share by 10 to 60% of itself, and typically moves a centre by 0.1 eV, or by 0.3 for an early metal's d and 0.7 for a metal's p."}, "notes": ["Our DFT code projects the states on free atoms' orbitals, made orthogonal by Löwdin's method, and our own script averages over energy, so counts and shares are approximate.", "A shell's centre is the mean energy of the middle 80% of its filled states, over all its element's atoms, and its marks are the means around their 10% and 90% points. Its count includes its share of the bonds, so a formally empty shell has one too.", "What a shell has below the lowest energy that is counted, as in the 2s bands of N, O and F, is left out, so its count can be short.", "Energies are from the Fermi level, and states are counted down to −12 eV, or −17 for Ba 5p and Bi 6s. A shell may have gaps between its marks, so its centre is a mean and needn't be a level. Weight in a distant band can pull a mark far out, and the centre too.", "Densities of states are of both spins, and are converged to about 5%, except beside narrow peaks and in dips. Those at the Fermi level are averaged over about 0.1 eV, so beside a steep edge they take in its tail.", "The rest of the states lies in shells that aren't named, such as most elements' outer s, or in no orbital, as between the atoms. Most metals' empty p shells aren't projected on, so their neighbours' counts and shares take in part of that weight.", "The empty d shells of Ba and Ca are projected on for the shares, and not for the counts.", "The d shells of Ba and Ca are wide enough to take in part of the neighbours' states, so their weight at the Fermi level can be too high.", "These states are calculated without spin–orbit coupling, which would split Ba 5p and Bi 6p.", "The remaining notes are on the crystal's structure and ground state.", "r²SCAN can give a metal moments that are too large, or that the real one lacks, and can choose the wrong order."], "caution": "The crystal's structure or ground state is in some doubt; see the notes after the results.", "structure": {"cell": {"a": 8.654}, "sites": [["Ba", "8c", 0.25, 0.25, 0.25], ["Ca", "4a", 0, 0, 0], ["Bi", "4b", 0.5, 0.5, 0.5], ["O", "24e", 0.26, 0, 0]], "relaxed_in": "r²SCAN", "starting_structure": "a calculated one from the Open Quantum Materials Database"}, "values": {"filled_shells": {"Ba 5p": {"electrons_per_atom": 5.9, "centre_eV": -10.8, "lower_mark_eV": -10.9, "upper_mark_eV": -10.7}, "Bi 6s": {"electrons_per_atom": 0.9, "centre_eV": -7.92, "lower_mark_eV": -8.1, "upper_mark_eV": -7.8}, "Bi 6p": {"electrons_per_atom": 1.0, "centre_eV": -3.37, "lower_mark_eV": -3.7, "upper_mark_eV": -2.9}, "O 2p": {"electrons_per_atom": 5.1, "centre_eV": -1.36, "lower_mark_eV": -3.6, "upper_mark_eV": -0.4}}, "states_at_the_fermi_level_per_eV_per_atom": 0.6, "mean_states_per_eV_per_atom_in_ranges_from_the_fermi_level": {"−1.5 to 0 eV": 1.42, "−0.3 to 0 eV": 0.61, "0 to 0.3 eV": 0.33, "0 to 1.5 eV": 0.065}, "shares_at_the_fermi_level_percent": {"O 2p": 96, "Ba 5d": 2, "the rest": 2}, "states_at_the_fermi_level_per_eV_per_atom_of_its_element": {"Ba 5d": 0.047, "Ca 3d": 0.019, "Bi 6s": 0.0, "Bi 6p": 0.01, "O 2p": 0.97}}, "ground_state": {"method": "r²SCAN", "program": "our DFT code", "energy_above_hull_meV_per_atom": 78, "magnetic_order": "ferromagnetic"}, "notes_on_the_results": {"notes": ["Within 1.5 eV of the Fermi level the density of states, per eV and atom and averaged over about 0.1 eV, is highest (1.88) at −0.90 eV. It stays above half of that from −1.73 to −0.28 eV, which reaches beyond those 1.5 eV. Within 1.5 eV of the Fermi level it is lowest (0.000) at the upper end of that range.", "The remaining notes are on the crystal's structure and ground state.", "The crystal's carriers and moments are those of holes in its anions' p bands. A functional without exact exchange spreads such holes too far, and so can a hybrid on the same symmetric structure. A real crystal would probably trap them, on single anions or in bonds between two, and not be a magnetic metal."]}, "run_times": {"this_property": ["Our DFT code, r²SCAN single point with density of states, 2 runs (10 atoms, 7×7×7 k-mesh, 13×13×13 k-mesh for the density of states, spin-polarised): 11 to 14 s each on 16 vCPUs.", "Of these, the runs added for the analysis of the shells (methods run: r²SCAN) used 3.7 vCPU-minutes.", "Of these, the runs added for the analysis of the Fermi level (methods run: r²SCAN) used 2.9 vCPU-minutes.", "A calculation may also rest on runs that weren't added for it."]}}